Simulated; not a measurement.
{"formula": "Ag2GeTe4", "space_group": "I-42m", "property": "band gap", "method": {"name": "HSE06, without phonons or spin–orbit coupling", "program": "dft", "known_error": "In our tests HSE06 closed several narrow gaps, of up to 0.3 eV, and an optical one of 0.75 eV. A zero can also be false where the real crystal has a lower symmetry."}, "notes": ["The calculation keeps the crystal's symmetry, so it could miss a gap that needs orbitals or charges to order, or atoms to pair."], "caution": "The crystal's structure or ground state is in some doubt; see the notes after the results.", "values": {"band_gap_eV": 0.0, "band_gap_with_spin_orbit_eV": null}, "structure": {"cell": {"a": 5.828, "c": 12.451}, "sites": [["Ag", "4d", 0, 0.5, 0.25], ["Ge", "2a", 0, 0, 0], ["Te", "8i", 0.2285, 0.2285, 0.3926]], "relaxed_in": "r²SCAN+rVV10", "starting_structure": "a calculated one from the Alexandria database"}, "ground_state": {"method": "r²SCAN+rVV10", "program": "dft", "energy_above_hull_meV_per_atom": 96, "band_gap_eV": 0.0, "band_gap_with_spin_orbit_eV": 0.0, "magnetic_order": "none"}, "notes_on_the_results": {"notes": ["HSE06 with spin–orbit coupling wasn't run, since so plain a metal would have no gap with it either.", "The remaining notes are on the crystal's structure and ground state.", "Spin–orbit coupling takes the ground state's density of states at the Fermi level from 0.77 to 0.60 per eV per atom. So large a change may come from a sharp peak, and is then unreliable."]}, "run_times": {"this_property": ["HSE06 single point with band energies (7 atoms, 75 k-points, bands at 8 k-points): 33 s on 16 vCPUs (Intel Xeon).", "HSE06 single point (7 atoms, 75 k-points): 16 s on 16 vCPUs (AMD EPYC).", "Together these used 13 vCPU-minutes."]}}